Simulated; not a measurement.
{"formula": "Mn5GaSe8", "space_group": "F-43m", "property": "Bader charges", "method": {"name": "r²SCAN, with Bader's analysis of the density", "program": "our DFT code", "known_error": "In our tests on over 100 crystals, our DFT code's and VASP's mean charges of an element differed by 0.01 e in the median, and by about 0.3 e at most, in perchlorates, where our DFT code's match a calculation with all the electrons."}, "notes": ["Sites are numbered by element in the order of the structure's list, and are given only where an element's atoms differ by 0.05 e or more.", "A Bader charge is not an oxidation state: in a salt it's usually smaller, and in an alloy it also counts how the atoms share the space.", "Our own script averages the atoms' charges, and gives any maximum of the density on a bond between two like atoms of a non-metal or metalloid to those atoms.", "Electrons between the atoms, as in an electride, count as an atom's unless the density has a maximum there.", "The remaining notes are on the crystal's structure and ground state.", "Without a U, r²SCAN can turn an insulating sulfide or selenide with moments into a metal, as r²SCAN did GaV₄S₈ in our tests, though most such metals had no gap in HSE06 either.", "r²SCAN can give a metal moments that are too large, or that the real one lacks, and can choose the wrong order.", "r²SCAN's large moments on Mn made several metals' volumes over 5% too large in our tests."], "caution": "The crystal's structure or ground state is in some doubt; see the notes after the results.", "structure": {"cell": {"a": 10.746}, "sites": [["Mn", "4a", 0, 0, 0], ["Mn", "16e", 0.6279, 0.6279, 0.6279], ["Ga", "4c", 0.25, 0.25, 0.25], ["Se", "16e", 0.3824, 0.3824, 0.3824], ["Se", "16e", 0.8667, 0.8667, 0.8667]], "relaxed_in": "r²SCAN", "starting_structure": "a calculated one from the Alexandria database"}, "values": {"mean_charges_e": {"Mn": 1.18, "Ga": 1.06, "Se": -0.87}, "charges_of_unlike_sites_e": {"Mn1": 1.09, "Mn2": 1.21, "Se1": -0.82, "Se2": -0.92}, "mean_basin_volumes_Å3": {"Mn": 12.2, "Ga": 15.9, "Se": 29.2}}, "ground_state": {"method": "r²SCAN", "program": "our DFT code", "energy_above_hull_meV_per_atom": 32, "magnetic_order": "ferrimagnetic"}, "notes_on_the_results": {"notes": ["The remaining notes are on the crystal's structure and ground state.", "The Mn ions lie on a symmetry axis and, by a rough count from the net moment, may have their d level partly filled, and no run started from a Jahn–Teller distortion that alternates from ion to ion. So r²SCAN could have missed a gap that needs such a distortion, or an order of the orbitals or charges."]}, "run_times": {"this_property": ["Our DFT code, r²SCAN single point with Bader charges (14 atoms, 7×7×7 k-mesh, spin-polarised): 47 s on 16 vCPUs (AMD EPYC)."]}}